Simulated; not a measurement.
{"formula": "Zn2GeSiP4", "space_group": "I-4", "property": "surface energy and band edges", "of": {"face": "(0 0 1)", "terminations": ["half a plane of P, with ZnSi at 1.30 Å beneath it as cut", "half a plane of P, with ZnGe at 1.35 Å beneath it as cut"]}, "method": {"name": "r²SCAN on a slab, with HSE06 for the band edges that are marked so", "program": "dft", "known_error": "In our tests on ten faces, ionisation energies were on average 0.4 eV off in HSE06 and 0.8 in r²SCAN, and up to 1.1 and 1.7 too low (MgO), and seven faces' affinities 0.3 and 0.4 eV off on average, and up to 0.9 and 1.2; the surface energy is untested."}, "notes": ["The band edges are the crystal's own, and leave out the face's states in the gap, which either side may hold.", "The cut leaves half of one plane on each side, and a face that ends in a whole plane can have very different values.", "The cut breaks 6.8 Zn–P (2.36 Å), 3.4 Ge–P (2.33 Å) and 3.4 Si–P (2.26 Å) bonds per nm², for the two new faces together.", "The slab's two sides differ, so its energy and stress are their means, and any pair of numbers is in the order of the terminations.", "The slab is bare and stoichiometric. A learned potential (PET-OMat) chose its cut and starting positions, from which r²SCAN relaxed it, with its middle held. A reconstruction may have been missed.", "The remaining notes are on the crystal's structure and ground state.", "The gap in r²SCAN is typically 20 to 30% too narrow, by our tests."], "caution": "Some of these results are doubtful; see the notes after them.", "structure": {"cell": {"a": 5.413, "c": 10.595}, "sites": [["Zn", "2a", 0, 0, 0], ["Zn", "2c", 0, 0.5, 0.25], ["Ge", "2b", 0, 0, 0.5], ["Si", "2d", 0, 0.5, 0.75], ["P", "8g", 0.2395, 0.2563, 0.6277]], "relaxed_in": "r²SCAN", "starting_structure": "a calculated one from the Open Quantum Materials Database", "slab": {"atoms": 64, "thickness_A": 21.2, "surface_cell": {"a": 5.41, "b": 10.83, "gamma": 90.0}}}, "values": {"mean_surface_energy_J_per_m2": 1.13, "ionisation_energy_eV": [5.83, 5.67], "electron_affinity_eV": [4.44, 4.28], "ionisation_energy_hse06_eV": [6.11, 5.94], "electron_affinity_hse06_eV": [4.23, 4.05], "filled_surface_states_above_valence_top_eV": 0.16, "empty_surface_states_below_conduction_bottom_eV": 0.5, "mean_tensile_surface_stress_averaged_over_directions_N_per_m": 1.2, "outer_atoms_move_out_from_slab_middle_A": [{"P": 0.07}, {"P": 0.07}]}, "ground_state": {"method": "r²SCAN", "program": "dft", "energy_above_hull_meV_per_atom": 0, "magnetic_order": "none"}, "notes_on_the_results": {"notes": ["Relaxing forms new P–P bonds of 2.24 Å.", "Another cut of this face gives 1.18 J/m², as the mean of its two sides.", "Another cut of this face, which the learned potential puts about as low or lower, wasn't calculated to the end or failed a check."]}, "run_times": {"this_property": ["The learned potential PET-OMat, first guess at the structure, which DFT may not use (8 atoms): 14 s on 4 vCPUs (Intel Xeon).", "The learned potential PET-OMat, screening and relaxations of candidate slabs, 3 runs (at most 128 atoms): from 48 s (1 face) to 4.4 min (14 faces) on 16 vCPUs, summing to 6.5 min.", "r²SCAN single point, 28 runs: from 14 s (24 atoms, 16 k-points, cell with vacuum) to 6.7 min (80 atoms, 54 k-points, cell with vacuum) on 16 vCPUs (AMD EPYC), summing to 30 min.", "r²SCAN single point, 8 runs: from 8 s (8 atoms, 112 k-points) to 35 s (16 atoms, 112 k-points) on 4 vCPUs (AMD EPYC), summing to 2.0 min.", "r²SCAN relaxation in a fixed cell, 9 runs (cell with vacuum): from 17 s (24 atoms, 9 k-points, 6 steps) to 3.8 min (80 atoms, 24 k-points, 7 steps) on 16 vCPUs (AMD EPYC), summing to 13 min.", "r²SCAN single point with band energies, 3 runs (cell with vacuum): from 44 s (40 atoms, 16 k-points, bands at 20 k-points) to 1.9 min (64 atoms, 18 k-points, bands at 22 k-points) on 16 vCPUs (AMD EPYC), summing to 4.1 min.", "r²SCAN single point with band energies, 2 runs (8 atoms, bands at 1 k-point): 6 s (5×5×5 k-mesh) and 6 s (4×4×4 k-mesh) on 4 vCPUs (AMD EPYC).", "HSE06 single point with band energies, 2 runs (8 atoms, 5×5×5 k-mesh): 17 s (bands at 1 k-point) and 19 s (bands at 3 k-points) on 16 vCPUs (AMD EPYC).", "HSE06 single point, 4 runs (cell with vacuum): from 1.7 min (24 atoms, 4 k-points) to 35 min (48 atoms, 8 k-points) on 16 vCPUs (AMD EPYC), summing to 74 min.", "Together these used 34 vCPU-hours.", "These runs were for 6 cuts of its faces together."]}}